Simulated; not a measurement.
{"formula": "Cu5Ge", "space_group": "Cmmm", "property": "phonon spectrum", "method": {"name": "harmonic phonons by finite displacements in r²SCAN", "program": "The DFT code for the forces and phonopy 4.13 for the interpolation, with our own scripts for the force constants and sums", "known_error": "In our tests on crystals that r²SCAN makes metals without moments, the entropy at 298 K was typically 2% from the measured one and at worst 13% too low (13 crystals), the highest optical frequency at Γ, without any longitudinal shift, typically 4% and at worst 14% (14), and the zone's boundary wasn't tested."}, "notes": ["The force constants are from frozen waves at 21 distinct wavevectors, on a superlattice that is at least 14 Å across.", "The electrons are smeared by 0.15 eV, which weakens any anomaly that comes from the Fermi surface.", "The sums over the modes are given whether or not the crystal survives to each temperature, and leave out anharmonicity, thermal expansion and the electrons' part.", "The k-points can move a metal's low modes far: in our tests a denser mesh raised one by half in one metal, and made a large imaginary one real in another.", "An instability that the Fermi surface causes between the calculated wavevectors could be missed, as could a weak one to a uniform strain.", "The Debye temperature is that of a Debye spectrum with the same mean frequency, and can lie far from the usual one, which rests on the sound waves.", "The dispersion's lines are in the reciprocal axes of the conventional cell, and run from Γ up to the wave that doubles the primitive cell. A point with * is interpolated, which is least sure for the lowest branches, and can make a real mode imaginary.", "Wavevectors q are in the reciprocal axes of the conventional cell. After ≡ comes the shortest equivalent one."], "structure": {"cell": {"a": 3.673, "b": 10.711, "c": 3.671}, "sites": [["Cu", "2a", 0, 0, 0], ["Cu", "4i", 0, 0.3301, 0], ["Cu", "4j", 0, 0.1663, 0.5], ["Ge", "2c", 0.5, 0, 0.5]], "relaxed_in": "r²SCAN", "starting_structure": "a calculated one from the Alexandria database"}, "values": {"has_imaginary_modes": false, "highest_frequency_cm-1": 243, "optical_frequencies_at_gamma_cm-1": [131, 135, 149, 151, 153, 153, 159, 160, 164, 168, 208, 208, 214, 216, 232], "frequencies_at_zone_boundary_cm-1": {"q = (1, 0, 0) ≡ (0, 1, 0)": [82, 83, 86, 87, 128, 130, 146, 151, 154, 159, 162, 167, 168, 175, 208, 215, 232, 235], "q = (1, 0, 1/2) ≡ (0, 1, 1/2)": [86, 87, 88, 99, 127, 127, 130, 130, 146, 154, 189, 192, 197, 199, 202, 202, 204, 206], "q = (1/2, 1/2, 1/2)": [96, 98, 106, 112, 117, 120, 122, 124, 136, 137, 141, 146, 214, 215, 219, 219, 242, 243], "q = (1/2, 1/2, 0)": [100, 101, 107, 108, 110, 111, 135, 141, 150, 154, 181, 186, 191, 197, 203, 204, 211, 214], "q = (0, 0, 1/2)": [103, 109, 109, 115, 117, 124, 124, 133, 171, 172, 173, 173, 180, 189, 206, 211, 211, 214]}, "dispersion_cm-1": {"(ζ, 0, 0)": {"ζ = 0": [0, 0, 0, 131, 135, 149, 151, 153, 153, 159, 160, 164, 168, 208, 208, 214, 216, 232], "ζ = 1/4*": [59, 64, 100, 127, 127, 133, 133, 145, 148, 153, 154, 161, 171, 212, 214, 215, 217, 223], "ζ = 1/2": [88, 91, 106, 112, 122, 124, 128, 128, 152, 169, 174, 181, 194, 198, 200, 206, 209, 214], "ζ = 3/4*": [63, 73, 94, 99, 135, 136, 136, 148, 162, 165, 167, 173, 190, 195, 199, 205, 219, 224], "ζ = 1": [82, 83, 86, 87, 128, 130, 146, 151, 154, 159, 162, 167, 168, 175, 208, 215, 232, 235]}, "(0, ζ, 0)": {"ζ = 0": [0, 0, 0, 131, 135, 149, 151, 153, 153, 159, 160, 164, 168, 208, 208, 214, 216, 232], "ζ = 1/4*": [23, 23, 34, 127, 129, 148, 151, 153, 158, 159, 159, 165, 176, 197, 202, 221, 222, 231], "ζ = 1/2": [45, 45, 68, 116, 117, 149, 150, 153, 160, 163, 164, 165, 179, 189, 190, 227, 227, 229], "ζ = 3/4*": [65, 66, 100, 102, 102, 147, 151, 152, 155, 161, 164, 167, 167, 179, 201, 220, 231, 233], "ζ = 1": [82, 83, 86, 87, 128, 130, 146, 151, 154, 159, 162, 167, 168, 175, 208, 215, 232, 235]}, "(0, 0, ζ)": {"ζ = 0": [0, 0, 0, 131, 135, 149, 151, 153, 153, 159, 160, 164, 168, 208, 208, 214, 216, 232], "ζ = 1/8*": [30, 33, 52, 133, 133, 143, 147, 147, 149, 153, 160, 176, 177, 205, 210, 213, 215, 229], "ζ = 1/4": [59, 64, 99, 127, 132, 134, 136, 141, 148, 152, 157, 189, 194, 197, 207, 213, 215, 220], "ζ = 3/8*": [84, 92, 119, 122, 123, 125, 132, 139, 146, 158, 165, 185, 197, 201, 201, 206, 213, 217], "ζ = 1/2": [103, 109, 109, 115, 117, 124, 124, 133, 171, 172, 173, 173, 180, 189, 206, 211, 211, 214]}}, "density_of_states": {"bin_width_cm-1": 20, "percent_of_modes": [0, 0, 1, 3, 7, 13, 16, 15, 11, 7, 16, 9, 0]}, "mean_frequency_cm-1": 155, "mean_frequency_by_element_cm-1": {"Cu": 155, "Ge": 152}, "debye_temperature_of_the_mean_frequency_K": 296, "widest_gap_cm-1": 0, "zero_point_energy_meV_per_atom": 28.7, "vibrational_free_energy_meV_per_atom": {"50 K": 28, "100 K": 25, "200 K": 5, "298 K": -25, "600 K": -162, "1000 K": -403}, "vibrational_entropy_J_per_K_mol_atoms": {"50 K": 2.9, "100 K": 11.2, "200 K": 25.0, "298 K": 34.3, "600 K": 51.3, "1000 K": 63.9}, "isochoric_heat_capacity_J_per_K_mol_atoms": {"50 K": 7.2, "100 K": 16.7, "200 K": 22.4, "298 K": 23.7, "600 K": 24.6, "1000 K": 24.8}, "isochoric_specific_heat_at_298_K_J_per_g_K": 0.365, "mean_on_site_force_constant_N_per_m": {"Cu": 99, "Ge": 108}, "rms_displacement_along_one_axis_at_298_K_Å": {"Cu": 0.088, "Ge": 0.084}, "rms_displacement_along_one_axis_at_0_K_Å": {"Cu": 0.044, "Ge": 0.042}, "rms_displacement_by_axis_at_298_K_Å": {"Cu": {"a": 0.087, "b": 0.089, "c": 0.087}, "Ge": {"a": 0.079, "b": 0.088, "c": 0.083}}}, "ground_state": {"method": "r²SCAN", "program": "dft", "energy_above_hull_meV_per_atom": 18, "magnetic_order": "none"}, "notes_on_the_results": {"notes": ["The zone's boundary is listed only where a wave doubles the cell. The softest mode there has 100% of its kinetic energy on Cu, and moves the atoms mostly along a. Cu moves furthest.", "The spectrum has no gap wider than 6 cm⁻¹."]}, "run_times": {"this_property": ["r²SCAN single point (6 atoms, 1,536 k-points): 28 s on 4 vCPUs (Intel Xeon).", "r²SCAN single point, 105 runs: from 13 s (6 atoms, 1,536 k-points) to 9.0 min (24 atoms, 384 k-points) on 16 vCPUs, summing to 3.9 h.", "phonopy, phonon spectrum and thermal properties from given force constants (6 atoms): 2 s on 4 vCPUs (AMD EPYC).", "phonopy, phonon density of states from given force constants (6 atoms): 2 s on 4 vCPUs (AMD EPYC).", "phonopy, phonon dispersion from given force constants (6 atoms): 2 s on 4 vCPUs (AMD EPYC).", "Together these used 63 vCPU-hours."]}}